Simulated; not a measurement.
{"formula": "Tl2CeSnTe4", "space_group": "P2/m", "property": "Bader charges", "method": {"name": "r²SCAN+rVV10, with Bader's analysis of the density", "program": "our DFT code", "known_error": "In our tests on over 100 crystals, our DFT code's and VASP's mean charges of an element differed by 0.01 e in the median, and by about 0.3 e at most, in perchlorates, where our DFT code's match a calculation with all the electrons."}, "notes": ["Sites are numbered by element in the order of the structure's list, and are given only where an element's atoms differ by 0.05 e or more.", "A Bader charge is not an oxidation state: in a salt it's usually smaller, and in an alloy it also counts how the atoms share the space.", "Our own script averages the atoms' charges, and gives any maximum of the density on a bond between two like atoms of a non-metal or metalloid to those atoms.", "Electrons between the atoms, as in an electride, count as an atom's unless the density has a maximum there.", "The values leave out spin–orbit coupling.", "The remaining notes are on the crystal's structure and ground state.", "r²SCAN leaves the 4f electron of trivalent Ce at the Fermi level, which can make an insulator a metal. A partly filled 4f shell has several states in r²SCAN, and a calculation can end in one that is up to 0.1 eV per atom above the lowest.", "r²SCAN+rVV10 can give a metal moments that are too large, or that the real one lacks, and can choose the wrong order."], "structure": {"cell": {"a": 7.959, "b": 4.399, "c": 8.308, "beta": 107.81}, "sites": [["Tl", "1a", 0, 0, 0], ["Tl", "1e", 0.5, 0.5, 0], ["Ce", "1f", 0, 0.5, 0.5], ["Sn", "1g", 0.5, 0, 0.5], ["Te", "2m", 0.2431, 0, 0.723], ["Te", "2n", 0.2599, 0.5, 0.2772]], "relaxed_in": "r²SCAN+rVV10", "starting_structure": "a calculated one from the Alexandria database"}, "values": {"mean_charges_e": {"Tl": 0.46, "Ce": 1.67, "Sn": 0.77, "Te": -0.84}, "charges_of_unlike_sites_e": {"Te1": -0.92, "Te2": -0.76}, "mean_basin_volumes_Å3": {"Tl": 31.6, "Ce": 22.4, "Sn": 24.8, "Te": 41.6}}, "ground_state": {"method": "r²SCAN+rVV10", "program": "our DFT code", "energy_above_hull_meV_per_atom": 37, "magnetic_order": "antiferromagnetic"}, "run_times": {"this_property": ["Our DFT code, r²SCAN+rVV10 single point with Bader charges (16 atoms, 168 k-points, spin-polarised): 5.0 min on 16 vCPUs (Intel Xeon)."]}}